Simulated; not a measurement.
{"formula": "ZrTi2O6", "space_group": "Cm", "property": "spin–orbit splittings at the band edges", "method": {"name": "r²SCAN with spin–orbit coupling", "program": "dft", "known_error": "In our tests on 11 semiconductors with no atom heavier than tellurium, r²SCAN's split-off energies were typically 5% under the measured ones (in Carrier and Wei, arXiv:cond-mat/0403409), while its gaps are usually too narrow, and its spin splittings have had only one test against measurement (Sakano et al., arXiv:1205.3005)."}, "notes": ["The bands, and so the gap, were made self-consistent with spin–orbit coupling, with no atom moved.", "The remaining notes are on the crystal's structure and ground state.", "In a wide-gap oxide of Ti, V, Nb, Ta, Mo or W, the gap in r²SCAN is typically 0 to 15% below the measured edge of absorption, by our tests."], "structure": {"cell": {"a": 9.819, "b": 3.653, "c": 6.625, "beta": 118.86}, "sites": [["Zr", "2a", 0, 0, 0], ["Ti", "2a", 0.1547, 0, 0.6007], ["Ti", "2a", 0.7991, 0, 0.3573], ["O", "2a", 0.2382, 0, 0.3471], ["O", "2a", 0.3344, 0, 0.8723], ["O", "2a", 0.6215, 0, 0.0568], ["O", "2a", 0.6812, 0, 0.5496], ["O", "2a", 0.9464, 0, 0.2632], ["O", "2a", 0.9913, 0, 0.6725]], "relaxed_in": "r²SCAN", "starting_structure": "a calculated one from the Alexandria database"}, "values": {"r²SCAN_gap_without_the_coupling_eV": 3.44, "r²SCAN_gap_with_the_coupling_eV": 3.44, "valence_top_at": "Γ", "conduction_bottom_at": "Γ", "valence_spin_splitting_meV": 0, "valence_spin_splitting_coefficient_α_eV_Å": "under 0.05", "conduction_spin_splitting_meV": 0, "conduction_spin_splitting_coefficient_α_eV_Å": "under 0.05"}, "ground_state": {"method": "r²SCAN", "program": "dft", "energy_above_hull_meV_per_atom": 45, "magnetic_order": "none"}, "notes_on_the_results": {"notes": ["Without the coupling, neither edge is a threefold level that lies clear of the other bands, so no split-off energy is given.", "Spins at the valence edge: the band's two branches lie within 1 meV of each other. Near Γ they have no splitting that is linear in k, or one with a coefficient under 0.05 eV Å.", "Spins at the conduction edge: the band's two branches lie within 1 meV of each other. Near Γ they have no splitting that is linear in k, or one with a coefficient under 0.05 eV Å.", "The remaining notes are on the crystal's structure and ground state.", "Another structure of this formula, one from the Materials Project in space group P1, lies 12 meV per atom below the crystal."]}, "run_times": {"this_property": ["r²SCAN+SOC single point with band energies (9 atoms, 108 k-points, with a search for the band edges over many further k-points): 18 s on 16 vCPUs (AMD EPYC)."]}}